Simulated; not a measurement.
{"defect": "a vacancy of Si", "place": "7.6 Å into the Si from interface 1, Si(001) under SiO₂", "stack": "SiO₂ on Si(001) (model 3)", "series": ["the vacancy at site 64 in a stack of SiO₂ on Si(001) (model 3), and in stacks of the same bonding, by the channel's share of Ge", "the vacancy at site 64 in a stack of SiO₂ on Si(001) (model 3), and in stacks of the same bonding, by the stack's biaxial strain", "the Si vacancy in a stack of SiO₂ on Si(001) (model 3), by its depth at interface 1, Si(001) under SiO₂"], "model": "The clean cell has 208 atoms and is 10.9 × 10.9 Å in the plane. It repeats 18 Å of Si and 12 Å of amorphous SiO₂, with no vacuum. In the plane the Si has r²SCAN's lattice constant (a = 5.444 Å). The film is one small, fully bonded network of about 2.2 g/cm³, which stands in for the glass. The channel's atoms with one, two and three bonds to O number 2, 5 and 2 at interface 1, and 2, 5 and 0 at interface 2. The cell is one of 48 networks that were annealed by switching bonds under a model of springs, with six H atoms on chosen sorts of site. The learned potential PET-MAD relaxed the lowest, and r²SCAN chose among eight for a low energy, a clean gap, a small field in the channel and a usual density. The cell was aged until 47 anneals and pushes with PET-MAD proposed nothing that r²SCAN put 0.01 eV lower. r²SCAN then relaxed its atoms and its period. A real interface has many local structures, and this is only one. The disorder of so small a cell leaves a built-in field of about 0.5 V/nm in the film, in HSE06, which shifts its levels with depth.", "method": "Plane-wave PAW DFT in our DFT code, with waves that fade out about a cutoff of 510 eV and end at 561, the one k-point (¼, ¼, ¼) and 0.01 eV of Gaussian smearing. The meta-GGA r²SCAN and the screened hybrid HSE06 each relaxed all the atoms, at a fixed lattice. The learned potential PET-MAD, which knows no charge, relaxed 64 starts near this site and proposed 32 forms. Rough neutral single points, and then the relaxed states' orbitals, suggested which charges could be stable with the Fermi level between about -0.2 and 1.4 eV on HSE06's scale below. No charge past ±4 was tried, nor past ±2 in a cell that differs from the clean one only by an O atom or an added H. r²SCAN relaxed the likeliest forms, and some that were built by rule, with the charge +2, +1, 0, −1, −2, −3 or −4. In each charge that it held, it also relaxed any new form among the lowest two that another learned potential found from those forms and 32 or more distortions. That search had two rounds, whose starts and forms are counted together, repeats included. The second had more and other distortions, and handed up to twice as many forms to r²SCAN. HSE06 relaxed the lowest of them and further starts, with the charge +2, +1, 0, −1, −2 or −3. Each charge's lowest state was then solved again, in every functional, with a free spin and a search for lower electronic states. A charge counts only if it stays at the defect. Its periodic images are removed by this study's own solution of Komsa and Pasquarello's model, with a Gaussian charge and a fitted dipole between layers of calculated permittivity, lined up at the far atoms. As a check, HSE06 relaxed each state again in a cell of twice the area, without that search. A layer's band edges are calculated apart, in the same functional on a k-mesh, and lined up by the potential at its inner atoms. They are the bulk material's, and lack a thin layer's confinement, though a monolayer's are those of the lone sheet. A crystal's have r²SCAN's shift from spin–orbit coupling, which nothing else has, and a glass's lie in the tails of its bands. No energy has vibrations or temperature.", "known_errors": "Against 10 measured levels of dangling bonds at Si and SiC under SiO₂, HSE06 was 0.58 eV off on average (28% of the gap). That failed our check, as it did no better between like cases than predicting no change. On Si its +1/0 levels were on average 0.31 eV too low (28%), and its 0/−1 levels 0.13 eV too high (12%). On SiC those of a C adatom over a second-layer C, which may not be the measured centre, were 2.01 eV too high (62%). Against 46 measured levels of main-group defects in bulk crystals, placed in the middle of such stacks' channels, HSE06 gave a value for 43, and was 0.13 eV off on average (7% of the gap). That missed our marks, but beat predicting no change between like cases. Against 24 measured levels of transition metals placed likewise, HSE06 was 0.18 eV off on average (13% of the gap). That passed our check. Against 9 measured levels in insulators, which are less surely assigned, HSE06 gave a value for 7, and was 0.54 eV off on average (8% of the insulator's calculated gap), mostly too low. That missed our marks, but beat predicting no change between like cases. Against 36 measured valence offsets at insulators, HSE06 was 0.73 eV off on average (36% of their size), mostly too low. That missed our marks, but beat predicting no change between like cases. HSE06's isotropic hyperfine couplings were a median of 22% from 9 measured ones. That missed our marks, but beat predicting no change between like cases. This stack's HSE06 barrier for holes from Si into amorphous SiO₂, as a mean over its interfaces, is 0.69 eV (15%) under the median of 4 laboratories' measurements. This stack's HSE06 barrier for electrons from the valence edge of Si into amorphous SiO₂, as a mean over its interfaces, is 0.55 eV (13%) under the median of 2 laboratories' measurements. A 4×4 k-mesh moved r²SCAN's formation energies of seven defects by up to 0.03 eV (about 1%) in a stack on Si that is 12 Å wide, and a Si vacancy's by 0.18 eV (about 5%) in one of 11 Å. The search for forms had one round unless the method says two, and it can miss a lower one, above all in a glass. After one round, a harder search put some charge over 0.1 eV lower in r²SCAN in 18 of 70 random defects, by 0.55 eV on average (19% of those formation energies) and up to 1.3. After two, a third round did so in 8 of 50 others, by 0.47 eV on average (23% of those formation energies) and up to 1.0. A state with fewer than two unpaired electrons had our DFT code's light search for lower electronic states, and its standard one lowered none of 180 such states. In 139 defects, VASP's r²SCAN levels on the same structures differed by 0.02 eV on average (0.8% of the first layer's HSE06 gap).", "notes": ["At a level outside the gap of Si, one of the two charges would in time give its carrier to those bands. It stays at the defect here, since this thin cell's gap is wider or its own atoms hold it."], "conventions": "Edges, levels and orbitals count from each functional's own valence edge of Si, where that layer comes nearest to the defect. A formation energy has the Fermi level there, and exchanges atoms with Si. A solid element has its r²SCAN structure, a dense k-mesh, and no spin unless it's Cr, Mn, Fe, Co or Ni. Atoms keep their numbers in the clean stack. The near atoms' places count from the defect's centre, with z across the layers. Each is at its periodic image nearest that, so a bond may cross the cell's edge. An IAO charge is an atom's charge in our DFT code's intrinsic atomic orbitals. A distortion includes any shift of whole layers against each other, which so small a cell can exaggerate.", "the_site_in_the_clean_stack_in_HSE06": {"atoms": [{"atom": "Si64", "bonds_angstrom": ["Si 2.337", "Si 2.350", "Si 2.353", "Si 2.356"], "bond_angles_degrees": [107.3, 108.5, 109.1, 109.7, 109.9, 112.2], "iao_charge": 0.0}], "distances_between_its_neighbours_angstrom": [3.78, 3.81, 3.82, 3.85, 3.85, 3.91]}, "band_edges_eV": {"HSE06": {"Si": {"valence": 0.0, "conduction": 1.13}, "amorphous SiO₂": {"valence": -3.41, "conduction": 4.06}}, "HISS": {"Si": {"valence": 0.0, "conduction": 1.41}, "amorphous SiO₂": {"valence": -3.91, "conduction": 4.63}}, "TASK": {"Si": {"valence": 0.0, "conduction": 1.0}, "amorphous SiO₂": {"valence": -3.22, "conduction": 5.28}}, "r²SCAN": {"Si": {"valence": 0.0, "conduction": 0.76}, "amorphous SiO₂": {"valence": -2.83, "conduction": 3.53}}, "G₀W₀ from HSE06, in the bulk crystal, on HSE06's scale, with no like correction to the defect's levels": {"known_error": "G₀W₀'s edges aren't shown to be better than the hybrids'. It has no vertex terms or vibrations, its gap of Si is 1.41 eV, or 26% over the 1.12 measured at room temperature, and a start from r²SCAN made seven crystals' gaps 6 to 15% narrower.", "Si": {"valence": -0.55, "conduction": 0.86}}}, "lowest held charges as the Fermi level rises through the gap of Si": {"HSE06": ["+1", "0", "−1", "−2"], "HISS": ["+1", "0", "−1", "−2"], "TASK": ["0", "−1", "−2"], "r²SCAN": ["+1", "0", "−1", "−2"]}, "charge_transition_levels": [{"charges": "+2/+1", "eV": {"HSE06": -0.24, "HISS": -0.14, "TASK": -0.48, "r²SCAN": -0.37}, "against Si": {"under the valence edge": ["HSE06", "HISS", "TASK", "r²SCAN"]}, "in_HSE06": {"both_charges_can_be_the_lowest": true, "from the edges of Si, eV": {"over_valence": -0.24, "under_conduction": 1.37}, "from the edges of amorphous SiO₂, eV": {"over_valence": 3.17, "under_conduction": 4.3}, "at the fixed atoms of charge +2": {"vertical_level_eV": -0.06, "relaxation_energy_eV": 0.18}, "at the fixed atoms of charge +1": {"vertical_level_eV": -0.41, "relaxation_energy_eV": 0.17}, "eV in a cell of twice the area": -0.17}}, {"charges": "+1/0", "eV": {"HSE06": 0.14, "HISS": 0.45, "TASK": -0.05, "r²SCAN": 0.06}, "against Si": {"in the gap": ["HSE06", "HISS", "r²SCAN"], "under the valence edge": ["TASK"]}, "in_HSE06": {"both_charges_can_be_the_lowest": true, "from the edges of Si, eV": {"over_valence": 0.14, "under_conduction": 0.98}, "from the edges of amorphous SiO₂, eV": {"over_valence": 3.55, "under_conduction": 3.92}, "at the fixed atoms of charge +1": {"vertical_level_eV": 0.33, "relaxation_energy_eV": 0.19}, "eV in a cell of twice the area": 0.01}}, {"charges": "0/−1", "eV": {"HSE06": 0.67, "HISS": 0.84, "TASK": 0.47, "r²SCAN": 0.4}, "against Si": {"in the gap": ["HSE06", "HISS", "TASK", "r²SCAN"]}, "in_HSE06": {"both_charges_can_be_the_lowest": true, "from the edges of Si, eV": {"over_valence": 0.67, "under_conduction": 0.46}, "from the edges of amorphous SiO₂, eV": {"over_valence": 4.08, "under_conduction": 3.4}, "at the fixed atoms of charge 0": {"vertical_level_eV": 1.02, "relaxation_energy_eV": 0.35}, "at the fixed atoms of charge −1": {"vertical_level_eV": 0.35, "relaxation_energy_eV": 0.31}, "eV in a cell of twice the area": 0.73}}, {"charges": "−1/−2", "eV": {"HSE06": 0.95, "HISS": 1.3, "TASK": 0.71, "r²SCAN": 0.75}, "against Si": {"in the gap": ["HSE06", "HISS", "TASK", "r²SCAN"]}, "in_HSE06": {"both_charges_can_be_the_lowest": true, "note": "The two charges differ in their bonds, so the distortion and any relaxation energy include that rebonding, which may have a barrier.", "from the edges of Si, eV": {"over_valence": 0.95, "under_conduction": 0.18}, "from the edges of amorphous SiO₂, eV": {"over_valence": 4.36, "under_conduction": 3.11}, "at the fixed atoms of charge −1": {"vertical_level_eV": 1.33, "relaxation_energy_eV": 0.38}, "at the fixed atoms of charge −2": {"vertical_level_eV": 0.8, "relaxation_energy_eV": 0.15}, "eV in a cell of twice the area": 0.84}}], "U = E(q+1) + E(q−1) − 2E(q), in eV, by q": {"+1": {"HSE06": 0.38, "HISS": 0.59, "TASK": 0.43, "r²SCAN": 0.43}, "0": {"HSE06": 0.52, "HISS": 0.39, "TASK": 0.52, "r²SCAN": 0.34}, "−1": {"HSE06": 0.28, "HISS": 0.46, "TASK": 0.24, "r²SCAN": 0.35}, "−2": {"r²SCAN": 0.59}}, "charge_states": [{"charge": "+2", "formation_energy_eV": {"HSE06": 4.1, "HISS": 4.25, "r²SCAN": 4.2}, "in_HSE06": {"net_spin_moment_mu_B": 0, "atoms": [{"atom": "Si72", "bonds_angstrom": {"Si75": 2.382, "Si57": 2.39, "Si78": 2.434}, "bond_angles_degrees": [101.1, 103.2, 106.3], "iao_charge": -0.04, "iao_charge_in_the_clean_stack": 0.0}, {"atom": "Si56", "bonds_angstrom": {"Si43": 2.359, "Si59": 2.369, "Si48": 2.426}, "bond_angles_degrees": [102.8, 103.8, 109.3], "iao_charge": -0.02, "iao_charge_in_the_clean_stack": 0.0}, {"atom": "Si71", "bonds_angstrom": {"Si79": 2.31, "Si63": 2.329, "Si80": 2.332}, "bond_angles_degrees": [114.2, 116.3, 118.7], "iao_charge": 0.19, "iao_charge_in_the_clean_stack": 0.0}, {"atom": "Si55", "bonds_angstrom": {"Si46": 2.32, "Si61": 2.326, "Si47": 2.328}, "bond_angles_degrees": [114.7, 115.0, 116.4], "iao_charge": 0.13, "iao_charge_in_the_clean_stack": 0.0}], "distances_across_the_defect_angstrom": {"Si72–Si56": 3.12, "Si72–Si55": 3.81, "Si72–Si71": 3.83, "Si56–Si71": 3.99, "Si56–Si55": 4.02, "Si71–Si55": 4.39}, "largest_move_of_a_host_atom_angstrom": {"within 5 Å": 0.4, "beyond": 0.21}, "localised_orbitals": [{"eV": -0.04, "spin": "both", "filling": 0.0, "share_on_the_near_atoms": 0.63, "largest_shares": {"Si71": 0.32, "Si72": 0.07}}, {"eV": 0.22, "spin": "both", "filling": 0.0, "share_on_the_near_atoms": 0.62, "largest_shares": {"Si55": 0.32, "Si71": 0.07}}, {"eV": 0.43, "spin": "both", "filling": 0.0, "share_on_the_near_atoms": 0.66, "largest_shares": {"Si56": 0.24, "Si72": 0.17, "Si78": 0.06, "Si48": 0.05}}], "included_correction_for_periodic_images_eV": 0.12, "near_atoms_angstrom": {"Si72": [1.26, 1.06, 1.09], "Si56": [1.38, -1.15, -1.1], "Si55": [-1.52, 1.6, -1.46], "Si71": [-1.51, -1.54, 1.61], "Si78": [-0.07, 2.51, 2.52], "Si48": [0.03, -2.56, -2.55], "Si75": [2.63, -0.12, 2.64], "Si57": [2.69, 2.66, 0.02], "Si43": [2.72, 0.04, -2.64], "Si47": [-2.73, 0.02, -2.67], "Si79": [-2.72, 0.11, 2.7], "Si59": [2.73, -2.7, 0.08], "Si63": [-2.72, -2.73, 0.03], "Si46": [0.04, 2.8, -2.69], "Si80": [0.07, -2.75, 2.83], "Si61": [-2.77, 2.81, 0.08], "Si40": [1.36, 1.36, -4.01]}}, "change of HSE06's formation energy in a cell of twice the area, eV": 0.04}, {"charge": "+1", "formation_energy_eV": {"HSE06": 3.86, "HISS": 4.11, "r²SCAN": 3.83}, "in_HSE06": {"net_spin_moment_mu_B": 1, "atoms": [{"atom": "Si72", "bonds_angstrom": {"Si57": 2.385, "Si75": 2.39, "Si78": 2.467}, "bond_angles_degrees": [99.5, 100.9, 106.0], "iao_charge": -0.02, "iao_charge_in_the_clean_stack": 0.0}, {"atom": "Si56", "bonds_angstrom": {"Si43": 2.364, "Si59": 2.385, "Si48": 2.46}, "bond_angles_degrees": [100.5, 100.6, 107.8], "iao_charge": 0.0, "iao_charge_in_the_clean_stack": 0.0}, {"atom": "Si71", "bonds_angstrom": {"Si63": 2.328, "Si79": 2.333, "Si80": 2.353}, "bond_angles_degrees": [108.6, 110.7, 112.3], "iao_charge": -0.06, "iao_charge_in_the_clean_stack": 0.0}, {"atom": "Si55", "bonds_angstrom": {"Si46": 2.321, "Si61": 2.322, "Si47": 2.325}, "bond_angles_degrees": [115.0, 115.7, 116.9], "iao_charge": 0.16, "iao_charge_in_the_clean_stack": 0.0}], "distances_across_the_defect_angstrom": {"Si72–Si56": 2.91, "Si72–Si71": 3.6, "Si56–Si71": 3.68, "Si72–Si55": 3.81, "Si56–Si55": 3.98, "Si71–Si55": 4.18}, "largest_move_of_a_host_atom_angstrom": {"within 5 Å": 0.48, "beyond": 0.25}, "hirshfeld_spins": {"Si71": 0.45}, "hyperfine_couplings_MHz": [{"atom": "Si71", "isotope": "Si-29", "isotropic": -264.9, "principal_values": [-379.4, -207.8, -207.6]}, {"atom": "Si72", "isotope": "Si-29", "isotropic": -97.3, "principal_values": [-107.2, -94.1, -90.4]}, {"atom": "Si66", "isotope": "Si-29", "isotropic": -41.0, "principal_values": [-49.5, -37.4, -36.1]}, {"atom": "Si63", "isotope": "Si-29", "isotropic": -5.5, "principal_values": [-9.3, -4.9, -2.4]}], "localised_orbitals": [{"eV": -0.4, "spin": "up", "filling": 1.0, "share_on_the_near_atoms": 0.52, "largest_shares": {"Si71": 0.24, "Si72": 0.05}}, {"eV": 0.36, "spin": "down", "filling": 0.0, "share_on_the_near_atoms": 0.63, "largest_shares": {"Si55": 0.32, "Si72": 0.06}}, {"eV": 0.4, "spin": "up", "filling": 0.0, "share_on_the_near_atoms": 0.62, "largest_shares": {"Si55": 0.36}}, {"eV": 0.73, "spin": "down", "filling": 0.0, "share_on_the_near_atoms": 0.65, "largest_shares": {"Si71": 0.28, "Si72": 0.06, "Si55": 0.06}}], "included_correction_for_periodic_images_eV": 0.02, "near_atoms_angstrom": {"Si72": [1.29, 1.02, 1.02], "Si56": [1.38, -1.06, -1.02], "Si71": [-1.35, -1.4, 1.43], "Si55": [-1.54, 1.61, -1.46], "Si78": [-0.06, 2.47, 2.48], "Si48": [0.04, -2.51, -2.49], "Si75": [2.63, -0.13, 2.63], "Si43": [2.73, 0.04, -2.62], "Si57": [2.71, 2.66, 0.03], "Si79": [-2.71, 0.03, 2.67], "Si47": [-2.74, 0.02, -2.66], "Si59": [2.73, -2.69, 0.09], "Si63": [-2.7, -2.72, 0.07], "Si46": [0.05, 2.8, -2.67], "Si80": [0.02, -2.73, 2.79], "Si61": [-2.78, 2.81, 0.09], "Si40": [1.37, 1.36, -3.99]}}, "change of HSE06's formation energy in a cell of twice the area, eV": 0.11}, {"charge": "0", "formation_energy_eV": {"HSE06": 4.0, "HISS": 4.56, "r²SCAN": 3.89}, "in_HSE06": {"net_spin_moment_mu_B": 0, "atoms": [{"atom": "Si72", "bonds_angstrom": {"Si78": 2.356, "Si57": 2.365, "Si75": 2.51}, "bond_angles_degrees": [98.2, 100.3, 107.0], "iao_charge": -0.03, "iao_charge_in_the_clean_stack": 0.0}, {"atom": "Si56", "bonds_angstrom": {"Si48": 2.352, "Si59": 2.36, "Si43": 2.489}, "bond_angles_degrees": [99.4, 99.6, 108.5], "iao_charge": 0.01, "iao_charge_in_the_clean_stack": 0.0}, {"atom": "Si71", "bonds_angstrom": {"Si63": 2.351, "Si80": 2.369, "Si79": 2.486}, "bond_angles_degrees": [98.2, 101.4, 107.8], "iao_charge": -0.04, "iao_charge_in_the_clean_stack": 0.0}, {"atom": "Si55", "bonds_angstrom": {"Si46": 2.348, "Si61": 2.374, "Si47": 2.506}, "bond_angles_degrees": [99.2, 100.1, 108.2], "iao_charge": 0.01, "iao_charge_in_the_clean_stack": 0.0}], "distances_across_the_defect_angstrom": {"Si72–Si55": 2.85, "Si56–Si71": 2.93, "Si72–Si56": 3.45, "Si72–Si71": 3.45, "Si71–Si55": 3.54, "Si56–Si55": 3.59}, "largest_move_of_a_host_atom_angstrom": {"within 5 Å": 0.5, "beyond": 0.2}, "localised_orbitals": [{"eV": 1.0, "spin": "both", "filling": 0.0, "share_on_the_near_atoms": 0.64, "largest_shares": {"Si56": 0.19, "Si71": 0.15, "Si79": 0.06, "Si43": 0.06}}, {"eV": 1.06, "spin": "both", "filling": 0.0, "share_on_the_near_atoms": 0.62, "largest_shares": {"Si55": 0.17, "Si72": 0.16, "Si75": 0.07, "Si47": 0.05}}], "included_correction_for_periodic_images_eV": 0.0, "near_atoms_angstrom": {"Si72": [1.0, 1.39, 0.99], "Si56": [1.06, -1.43, -0.99], "Si71": [-1.02, -1.41, 1.07], "Si55": [-1.04, 1.47, -0.99], "Si75": [2.46, -0.01, 2.48], "Si79": [-2.51, 0.01, 2.46], "Si47": [-2.52, 0.08, -2.45], "Si43": [2.53, -0.06, -2.45], "Si78": [-0.1, 2.71, 2.61], "Si48": [-0.01, -2.74, -2.62], "Si63": [-2.67, -2.73, 0.04], "Si46": [0.03, 2.79, -2.61], "Si57": [2.69, 2.74, 0.04], "Si80": [0.04, -2.73, 2.72], "Si59": [2.7, -2.76, 0.07], "Si61": [-2.7, 2.81, 0.07], "Si40": [1.33, 1.33, -3.92]}}, "change of HSE06's formation energy in a cell of twice the area, eV": -0.02, "higher_forms_without_the_electronic_search": {"r²SCAN": [{"eV_higher": 0.15, "net_spin_moment_mu_B": 0}]}}, {"charge": "−1", "formation_energy_eV": {"HSE06": 4.67, "HISS": 5.39, "r²SCAN": 4.3}, "in_HSE06": {"net_spin_moment_mu_B": 1, "atoms": [{"atom": "Si72", "bonds_angstrom": {"Si57": 2.357, "Si75": 2.383, "Si78": 2.453}, "bond_angles_degrees": [99.2, 100.4, 106.8], "iao_charge": -0.05, "iao_charge_in_the_clean_stack": 0.0}, {"atom": "Si56", "bonds_angstrom": {"Si59": 2.414, "Si43": 2.48, "Si48": 2.523}, "bond_angles_degrees": [91.7, 95.9, 97.8], "iao_charge": 0.06, "iao_charge_in_the_clean_stack": 0.0}, {"atom": "Si71", "bonds_angstrom": {"Si63": 2.339, "Si80": 2.383, "Si79": 2.412}, "bond_angles_degrees": [99.1, 102.3, 106.1], "iao_charge": -0.17, "iao_charge_in_the_clean_stack": 0.0}, {"atom": "Si55", "bonds_angstrom": {"Si46": 2.336, "Si47": 2.337, "Si61": 2.339}, "bond_angles_degrees": [109.9, 110.6, 111.3], "iao_charge": -0.05, "iao_charge_in_the_clean_stack": 0.0}], "distances_across_the_defect_angstrom": {"Si72–Si56": 2.69, "Si56–Si71": 2.92, "Si72–Si71": 3.44, "Si56–Si55": 3.57, "Si72–Si55": 3.65, "Si71–Si55": 3.75}, "largest_move_of_a_host_atom_angstrom": {"within 5 Å": 0.74, "beyond": 0.23}, "hirshfeld_spins": {"Si55": 0.46}, "hyperfine_couplings_MHz": [{"atom": "Si55", "isotope": "Si-29", "isotropic": -280.2, "principal_values": [-399.4, -220.7, -220.3]}, {"atom": "Si37", "isotope": "Si-29", "isotropic": -32.1, "principal_values": [-41.8, -27.7, -26.7]}, {"atom": "Si71", "isotope": "Si-29", "isotropic": -32.7, "principal_values": [-35.7, -31.9, -30.4]}, {"atom": "Si72", "isotope": "Si-29", "isotropic": -18.6, "principal_values": [-20.8, -18.3, -16.8]}], "localised_orbitals": [{"eV": 0.28, "spin": "up", "filling": 1.0, "share_on_the_near_atoms": 0.56, "largest_shares": {"Si55": 0.19, "Si72": 0.07, "Si56": 0.04, "Si71": 0.04}}, {"eV": 0.38, "spin": "down", "filling": 1.0, "share_on_the_near_atoms": 0.65, "largest_shares": {"Si71": 0.19, "Si72": 0.11, "Si43": 0.06, "Si48": 0.06}}, {"eV": 0.39, "spin": "up", "filling": 1.0, "share_on_the_near_atoms": 0.62, "largest_shares": {"Si71": 0.18, "Si72": 0.07, "Si55": 0.07, "Si43": 0.05}}, {"eV": 1.36, "spin": "down", "filling": 0.0, "share_on_the_near_atoms": 0.62, "largest_shares": {"Si55": 0.32}}, {"eV": 1.6, "spin": "up", "filling": 0.0, "share_on_the_near_atoms": 0.56, "largest_shares": {"Si56": 0.14, "Si72": 0.1, "Si48": 0.06, "Si71": 0.06}}, {"eV": 1.63, "spin": "down", "filling": 0.0, "share_on_the_near_atoms": 0.57, "largest_shares": {"Si56": 0.14, "Si72": 0.09, "Si48": 0.05, "Si71": 0.05}}], "included_correction_for_periodic_images_eV": 0.05, "near_atoms_angstrom": {"Si56": [1.11, -0.98, -0.75], "Si72": [1.37, 1.05, 0.99], "Si71": [-1.09, -1.35, 1.13], "Si55": [-1.42, 1.46, -1.33], "Si78": [-0.01, 2.47, 2.44], "Si48": [0.02, -2.5, -2.44], "Si43": [2.6, 0.0, -2.48], "Si79": [-2.57, -0.04, 2.51], "Si59": [2.65, -2.63, 0.11], "Si75": [2.67, -0.09, 2.63], "Si63": [-2.68, -2.71, 0.08], "Si47": [-2.75, 0.06, -2.65], "Si46": [-0.01, 2.78, -2.64], "Si80": [0.01, -2.73, 2.73], "Si57": [2.75, 2.71, 0.05], "Si61": [-2.78, 2.81, 0.02], "Si40": [1.34, 1.36, -3.93]}}, "change of HSE06's formation energy in a cell of twice the area, eV": 0.05, "higher_forms_without_the_electronic_search": {"HSE06": [{"eV_higher": 0.09, "net_spin_moment_mu_B": 1, "new_bonds_angstrom": {"Si71–Si72": 2.61}, "broken_bonds_angstrom": {"Si57–Si72": 2.78}}], "r²SCAN": [{"eV_higher": 0.06, "net_spin_moment_mu_B": 1, "new_bonds_angstrom": {"Si71–Si72": 2.62}, "broken_bonds_angstrom": {"Si57–Si72": 2.77}}]}}, {"charge": "−2", "formation_energy_eV": {"HSE06": 5.62, "HISS": 6.7, "r²SCAN": 5.04}, "in_HSE06": {"net_spin_moment_mu_B": 0, "atoms": [{"atom": "Si72", "bonds_angstrom": {"Si71": 2.547, "Si78": 2.585, "Si56": 2.589, "Si55": 2.601, "Si75": 2.633}, "iao_charge": 0.1, "iao_charge_in_the_clean_stack": 0.0}, {"atom": "Si56", "bonds_angstrom": {"Si59": 2.351, "Si43": 2.355, "Si48": 2.431, "Si72": 2.589}, "bond_angles_degrees": [100.8, 101.3, 108.3, 108.8, 109.2, 127.1], "iao_charge": -0.07, "iao_charge_in_the_clean_stack": 0.0}, {"atom": "Si71", "bonds_angstrom": {"Si79": 2.351, "Si80": 2.368, "Si63": 2.398, "Si72": 2.547}, "bond_angles_degrees": [101.0, 102.3, 104.7, 106.2, 110.3, 131.5], "iao_charge": -0.1, "iao_charge_in_the_clean_stack": 0.0}, {"atom": "Si55", "bonds_angstrom": {"Si61": 2.357, "Si46": 2.361, "Si47": 2.424, "Si72": 2.601}, "bond_angles_degrees": [101.0, 102.0, 107.7, 108.0, 108.9, 127.8], "iao_charge": -0.09, "iao_charge_in_the_clean_stack": 0.0}, {"atom": "Si57", "bonds_angstrom": {"Si51": 2.353, "Si54": 2.359, "Si65": 2.399}, "bond_angles_degrees": [100.0, 100.4, 106.1], "iao_charge": -0.2, "iao_charge_in_the_clean_stack": 0.0}], "distances_across_the_defect_angstrom": {"Si72–Si71": 2.55, "Si72–Si56": 2.59, "Si72–Si55": 2.6, "Si56–Si71": 3.57, "Si71–Si55": 3.59, "Si56–Si55": 3.63}, "new_bonds_angstrom": {"Si55–Si72": 2.6, "Si56–Si72": 2.59, "Si71–Si72": 2.55}, "broken_bonds_angstrom": {"Si57–Si72": 2.87}, "largest_move_of_a_host_atom_angstrom": {"within 5 Å": 1.28, "beyond": 0.33}, "localised_orbitals": [{"eV": 0.69, "spin": "both", "filling": 1.0, "share_on_the_near_atoms": 0.54, "largest_shares": {"Si57": 0.22, "Si71": 0.1, "Si72": 0.05, "Si51": 0.04}}, {"eV": 0.85, "spin": "both", "filling": 1.0, "share_on_the_near_atoms": 0.57, "largest_shares": {"Si75": 0.11, "Si55": 0.11, "Si56": 0.09, "Si78": 0.09}}], "included_correction_for_periodic_images_eV": 0.17, "near_atoms_angstrom": {"Si72": [0.56, 0.57, 0.71], "Si56": [1.43, -1.12, -1.04], "Si55": [-1.15, 1.44, -1.05], "Si71": [-1.16, -1.17, 1.41], "Si78": [-0.13, 2.4, 2.4], "Si75": [2.41, -0.12, 2.45], "Si48": [0.1, -2.54, -2.5], "Si47": [-2.57, 0.12, -2.51], "Si57": [2.55, 2.55, 0.11], "Si63": [-2.59, -2.6, 0.12], "Si46": [0.02, 2.79, -2.6], "Si43": [2.78, 0.02, -2.61], "Si79": [-2.74, 0.02, 2.68], "Si59": [2.76, -2.72, 0.04], "Si80": [-0.01, -2.72, 2.78], "Si61": [-2.74, 2.8, 0.03], "Si40": [1.38, 1.38, -3.92], "Si51": [4.08, 1.44, -1.28], "Si54": [1.43, 4.11, -1.26], "Si65": [4.04, 4.01, 1.3]}}, "change of HSE06's formation energy in a cell of twice the area, eV": -0.07, "higher_forms_without_the_electronic_search": {"HSE06": [{"eV_higher": 0.11, "net_spin_moment_mu_B": 0, "new_bonds_angstrom": {"Si56–Si72": 2.59}}], "r²SCAN": [{"eV_higher": 0.08, "net_spin_moment_mu_B": 0, "new_bonds_angstrom": {"Si56–Si72": 2.59}}, {"eV_higher": 0.17, "net_spin_moment_mu_B": 0, "new_bonds_angstrom": {"Si55–Si72": 2.56}, "broken_bonds_angstrom": {"Si47–Si55": 2.67, "Si55–Si61": 2.82}}, {"eV_higher": 0.28, "net_spin_moment_mu_B": 0, "new_bonds_angstrom": {"Si55–Si71": 2.62, "Si56–Si71": 2.63, "Si71–Si72": 2.6}, "broken_bonds_angstrom": {"Si63–Si71": 2.71, "Si71–Si80": 2.72}}]}}], "HSE06's levels beyond that range, without the electronic search, eV": {"−2/−3": 1.7}, "agreement_of_the_functionals": {"formation_energies_of_one_sign": "5 of 5"}, "run_times": ["r²SCAN relaxation in our DFT code, 61 runs (207 to 208 atoms): 37 to 676 s each on 16 vCPUs (AMD EPYC, AMD EPYC 9755, Intel Xeon, Intel Xeon 6975P-C).", "search of the defect's forms with the learned potential PET-MAD, 2 runs (207 atoms): 315 to 453 s each on 16 vCPUs (AMD EPYC).", "r²SCAN single point with a search for lower states in our DFT code, 7 runs (207 to 208 atoms): 67 to 343 s each on 16 vCPUs (AMD EPYC, Intel Xeon).", "r²SCAN rough single points on the proposed forms in our DFT code, 4 runs (207 atoms): 58 to 110 s each on 16 vCPUs (AMD EPYC, Intel Xeon).", "relaxations with a learned potential, and not DFT, 12 runs (207 atoms): 5 to 24 s each on one shared H100.", "HSE06 relaxation in our DFT code, 2 runs (208 to 416 atoms): 17 to 32 s each on one H200.", "HSE06 single point with a search for lower states in our DFT code (208 atoms): 27 s on one H200.", "HSE06 relaxation in our DFT code, 10 runs (207 atoms): 218 to 1,587 s each on 16 vCPUs (AMD EPYC, AMD EPYC 9755, Intel Xeon, Intel Xeon Platinum 8375C).", "HSE06 single point with a search for lower states in our DFT code, 12 runs (207 atoms): 758 to 4,329 s each on 16 vCPUs (AMD EPYC, Intel Xeon).", "HISS single point with a search for lower states in our DFT code, 5 runs (207 atoms): 1,055 to 1,993 s each on 16 vCPUs (AMD EPYC, Intel Xeon).", "HISS single point with a search for lower states in our DFT code (208 atoms): 50 s on one H200.", "TASK single point with a search for lower states in our DFT code, 6 runs (207 to 208 atoms): 72 to 401 s each on 16 vCPUs (AMD EPYC, Intel Xeon).", "HSE06 relaxation in our DFT code, 5 runs (415 atoms): 798 to 1,705 s each on 32 vCPUs (AMD EPYC, Intel Xeon)."]}